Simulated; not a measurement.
{"material": "amorphous Si₇₄Ti₂₁Ge₅ oxide", "family": "silicate glasses and oxynitrides", "design": {"base": "Si", "second": "Ti", "second_percent": 21, "third": "Ge", "third_percent": 5, "fourth": null, "fourth_percent": 0, "nitrogen": 0}, "nominal_atomic_percent": {"Ge": 1.67, "O": 66.67, "Si": 24.67, "Ti": 7.0}, "method": "The learned potential PET-MAD-S 1.6 cooled 6 melts of about 100 atoms (starting temperature 3900 to 4500 K) at 87 to 99 K/ps, with its pressure corrected to DFT's, to 45% of their starting temperature, and then to 300 K in a few ps. r²SCAN+rVV10 then relaxed each glass's atoms and volume at 0 K. Springs kept the hot anions from pairing. So fast a quench leaves more disorder than a real glass has, and the composition may really crystallise or unmix. VASP then calculated the cells in r²SCAN+rVV10 at one k-point, without spin. A cell counts as relaxed if no force is over 0.15 eV/Å. A learned potential proposes how the ions follow a strain or a field, and directions in which it slides are pinned. That can leave one cell's modulus a fifth too high. The moduli are Voigt's averages, an upper bound. Neighbours are counted within 1.32 times the cation's usual distance to its three nearest anions, and their means are over the cations. The mean bond length averages each kind of bond's median. The formation energy is from the elements' crystals and molecules, whose runs had their own cutoff and k-meshes, with no correction. The electrons' responses are plain r²SCAN's. The spectrum is of independent electrons on a finer mesh, with the empty bands raised by HSE06's shift. Tauc's line is fitted where α is 30,000 to 200,000 per cm, and no gap is given where it ends well below the cells' lowest transitions. The index is at 633 nm, from ε∞ in a finite field, with that spectrum's dispersion.", "check_against_measurements": {"summary": "Against measurements on dense films and bulk glasses of oxides and oxynitrides, this method's mean error, and its root-mean-square error in a change, were: density 1% low and 5% (45 cases); Young's modulus 18% low and 21% (29 cases); index 1% high and 3% (34 cases); dielectric constant κ 3% low and 37% (76 cases); Tauc gap 13% low and 23% (31 cases, and 1 with no value). Over amorphous materials of all sorts, they were 1% high and 2% for 50 bond lengths, and 1% high and 13% for 53 coordination numbers. No formation energy or thermal conductivity was compared.", "properties": {"density": {"bar": "met", "least_change_taken_as_resolved": "12%"}, "Young's modulus": {"bar": "missed, with an error in a change of 21% (23% among films), against a bar of 11% and 64% for predicting no change", "least_change_taken_as_resolved": "26%"}, "refractive index": {"bar": "missed, with an error in a change of 4.1% among films, against a bar of 3.5% and 19% for predicting no change", "least_change_taken_as_resolved": "7%"}, "dielectric constant κ": {"bar": "missed, with an error in a change of 37% (45% among films), against a bar of 15% and 90% for predicting no change", "least_change_taken_as_resolved": "57%"}, "Tauc gap": {"bar": "missed, with an error in a change of 23%, against a bar of 9% and 39% for predicting no change", "least_change_taken_as_resolved": "26%"}, "mean bond length": {"bar": "missed, with an error in a change of 2.7% among films, against a bar of 2% and 22% for predicting no change", "least_change_taken_as_resolved": "4%"}, "mean coordination number": {"bar": "missed, with an error in a change of 13% (15% among films), against a bar of 10% and 69% for predicting no change", "least_change_taken_as_resolved": "17%"}}}, "density_g_per_cm3": {"mean": 2.518, "standard_error": 0.056, "cells": 6}, "youngs_modulus_gpa": {"mean": 64.021, "standard_error": 5.479, "cells": 6}, "refractive_index": {"mean": 1.612, "standard_error": 0.017, "cells": 4}, "static_dielectric_constant": {"mean": 5.391, "standard_error": 0.183, "cells": 4}, "tauc_gap_ev": {"mean": 4.993, "standard_error": 0.117, "cells": 4}, "mean_coordination": {"mean": 4.135, "standard_error": 0.028, "cells": 6}, "mean_bond_length_angstrom": {"mean": 1.675, "standard_error": 0.004, "cells": 6}, "formation_energy_ev_per_atom": {"mean": -2.953, "standard_error": 0.01, "cells": 6}, "reuss_lower_bound_on_youngs_modulus_gpa": 56.809, "neighbours": {"Ge": {"O": {"number": 4.3, "median_distance_angstrom": 1.757}}, "O": {"Ge": {"number": 0.108, "median_distance_angstrom": 1.757}, "Si": {"number": 1.485, "median_distance_angstrom": 1.62}, "Ti": {"number": 0.475, "median_distance_angstrom": 1.829}}, "Si": {"O": {"number": 4.014, "median_distance_angstrom": 1.62}}, "Ti": {"O": {"number": 4.524, "median_distance_angstrom": 1.829}}}, "spectrum": {"note": "Near and below the gap it includes the defect states that so fast a quench leaves.", "photon_energy_ev": [4.0, 4.5, 5.0, 5.5, 6.0, 6.5, 7.0, 7.5, 8.0], "epsilon_2": [0.0, 0.001, 0.035, 0.321, 1.182, 1.414, 1.294, 1.237, 1.269]}, "notes_on_the_results": {"remarks": ["HSE06's highest filled and lowest empty levels at Γ, which may be a defect's, lie 5.39, 4.39, 4.98, 5.29 eV apart in the cells. It puts the six levels on each side of the gap 1.32 eV further apart, on average, than r²SCAN does.", "Tauc's line is fitted to the cells' mean r²SCAN spectrum of independent electrons, raised by that much, where α is 30,000 to 200,000 cm⁻¹. α first reaches 10,000 cm⁻¹ at 5.15 eV and 100,000 cm⁻¹ at 5.75 eV.", "The cells' own indices are 1.628, 1.639, 1.620, 1.561, and those cells' mean density is 2.544 g/cm³."]}, "run_times": ["melt and quench on the learned potential PET-MAD-S 1.6 (with VASP's single points, to correct its pressure), 6 runs (99 to 102 atoms): 4,801 to 10,071 s each on 4 vCPUs (AMD EPYC).", "r²SCAN+rVV10 relaxation in VASP, 6 runs (99 to 102 atoms): 444 to 1,312 s each on 16 vCPUs (AMD EPYC).", "r²SCAN response to a field in VASP, 4 runs (99 to 102 atoms): 1,131 to 2,720 s each on 16 vCPUs (AMD EPYC).", "r²SCAN+rVV10 force constants in VASP, 4 runs (99 to 102 atoms): 730 to 1,792 s each on 16 vCPUs (AMD EPYC, Intel Xeon).", "r²SCAN+rVV10 elastic constants in VASP, 6 runs (99 to 102 atoms): 1,457 to 2,369 s each on 16 vCPUs (AMD EPYC, Intel Xeon).", "HSE06 levels in VASP, 4 runs (99 to 102 atoms): 135 to 252 s each on 16 vCPUs (AMD EPYC, Intel Xeon).", "r²SCAN optical spectrum in VASP, 4 runs (99 to 102 atoms): 304 to 848 s each on 16 vCPUs (AMD EPYC).", "r²SCAN response to a field in VASP (again, by damped steps, as the Born charges had missed their sum rule) (99 atoms): 2,558 s on 16 vCPUs (AMD EPYC)."]}